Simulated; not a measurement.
{"material": "Ce(001) on ScB₂(10−11) (aluminium diboride structure)", "family": "metal films on borides", "design": {"metal": "Ce(001)", "substrate": "ScB2(10-11)"}, "interface": "Ce(001) on ScB₂(10−11) (aluminium diboride structure)", "metal_structure": "fcc", "model": "A clean film on a clean face, at 0 K. It is strained to a common cell with at least six of its atoms to a layer, and never to a smaller one or a multiple of that, even where the two lattices match, so it usually meets the face at many different sites. The work of adhesion is the work to part them, or twice the metal's surface energy if that is less. The contact angle follows from it by the Young–Dupré equation.", "method": "r²SCAN+rVV10 with PAW at 450 eV, in the DFT code. The learned potential PET-MAD searched for the face's reconstruction and the film's placing, and DFT relaxed the lowest that it found, with the ceramic's lower half held and the film's outer layers rigid. There is no dipole correction. Each material's crystal and surface energy, and an insulator's band edges, were calculated once beforehand, and aren't among this design's timed runs.", "check_against_measurements": {"summary": "The work of adhesion was compared with published wetting, mostly read at second hand (Samsonov 1973, Passerone 2006 and 2007, and others). Nearly all is of liquid drops, whose works were divided by 0.78, the median ratio of the liquids' measured tensions to the calculated surface energies. On 18 pairs, changes were 1.21 J/m² off, against 1.36 for predicting none. All 18 were calculated to wet fully, though 13 were measured at over 90°, perhaps on oxidised faces. Each value is then twice the metal's surface energy, whatever the substrate. With one disputed pair, Cu on TiB₂, the method is no better than predicting no change. The height is unchecked. Those pairs are all on TiB₂, ZrB₂ and HfB₂, so the other borides are unchecked, as are films of Sb, Bi and compounds.", "properties": {"work of adhesion": {"bar": "missed, with an error in a change of 1.21 J/m² where at most 0.45 was allowed, and 55% of signs right where 80% were needed", "least_change_taken_as_resolved": "1.3 J/m²"}}}, "caution": "Some of these results are doubtful; see the notes after them.", "work_of_adhesion_J_per_m2": 2.68, "work_to_part_J_per_m2": 2.68, "work_to_part_before_sides_relax_J_per_m2": 3.3, "work_to_part_by_PET_MAD_J_per_m2": 2.42, "given_back_as_sides_relax_J_per_m2": {"film": 0.43, "ceramic": 0.2}, "contact_angle_degrees": 34, "metal_surface_energy_J_per_m2": 1.46, "ceramic_surface_energy_mean_of_both_faces_J_per_m2": 2.68, "first_layer_above_highest_ceramic_atom_angstrom": 2.24, "first_layer_to_nearest_ceramic_atom": {"Ce–B": {"least_angstrom": 2.52, "mean_angstrom": 2.78, "film_atoms": 9, "film_atoms_near_the_least": 7, "near_means_within_angstrom": 0.35}, "Ce–Sc": {"least_angstrom": 3.19, "mean_angstrom": 3.31, "film_atoms": 9, "film_atoms_near_the_least": 9, "near_means_within_angstrom": 0.35}}, "in_the_top_angstrom_of_a_cell_of_the_bare_face": "2 B and 1 Sc", "area_angstrom2": 97.7, "film_principal_strains": [0.0218, -0.0047], "angle_as_laid_between_film_shortest_in_plane_bond_and_face_shortest_repeat_degrees": 26.6, "k_mesh": [5, 2, 1], "crystals": ["ScB₂ is indexed in P6/mmm, with a = 3.139 Å, c = 3.518 Å, as DFT relaxed it. It started from the Crystallography Open Database's entry 1510831, which PET-MAD relaxed first."], "structure_relaxed_by_PET_MAD": {"cell_angstrom": [[-3.67, -2.96, 0.0], [14.656, -14.802, 0.0], [0.0, 0.0, 27.338]], "elements": ["B", "B", "B", "B", "B", "B", "B", "Sc", "Sc", "Sc", "Sc", "Sc", "Sc", "Sc", "B", "B", "B", "B", "B", "B", "B", "B", "B", "B", "B", "B", "B", "B", "Sc", "Sc", "Sc", "Sc", "Sc", "Sc", "Sc", "B", "B", "B", "B", "B", "B", "B", "B", "B", "B", "B", "B", "B", "B", "Sc", "Sc", "Sc", "Sc", "Sc", "Sc", "Sc", "B", "B", "B", "B", "B", "B", "B", "B", "B", "B", "B", "B", "B", "B", "Sc", "Sc", "Sc", "Sc", "Sc", "Sc", "Sc", "B", "B", "B", "B", "B", "B", "B", "Ce", "Ce", "Ce", "Ce", "Ce", "Ce", "Ce", "Ce", "Ce", "Ce", "Ce", "Ce", "Ce", "Ce", "Ce", "Ce", "Ce", "Ce", "Ce", "Ce", "Ce", "Ce", "Ce", "Ce", "Ce", "Ce", "Ce", "Ce", "Ce", "Ce", "Ce", "Ce", "Ce", "Ce", "Ce", "Ce"], "positions_angstrom": [[9.619, -11.584, 5.5], [4.904, -11.584, 5.5], [3.859, -8.624, 5.5], [2.814, -5.664, 5.5], [1.769, -2.703, 5.5], [-2.946, -2.703, 5.5], [10.664, -14.545, 5.5], [8.359, -13.694, 5.573], [7.314, -10.734, 5.573], [6.269, -7.773, 5.573], [1.554, -7.773, 5.573], [0.509, -4.813, 5.573], [-0.536, -1.853, 5.573], [13.074, -13.694, 5.573], [9.641, -9.912, 5.987], [4.926, -9.912, 5.987], [3.881, -6.952, 5.987], [2.836, -3.991, 5.987], [-1.879, -3.991, 5.987], [11.732, -15.833, 5.987], [10.686, -12.872, 5.987], [7.087, -12.479, 7.416], [6.042, -9.518, 7.416], [4.997, -6.558, 7.416], [0.282, -6.558, 7.416], [-0.763, -3.598, 7.416], [12.847, -15.439, 7.416], [11.802, -12.479, 7.416], [9.41, -11.659, 7.844], [8.365, -8.699, 7.844], [3.65, -8.699, 7.844], [2.605, -5.739, 7.844], [1.56, -2.778, 7.844], [-3.155, -2.778, 7.844], [10.456, -14.62, 7.844], [8.094, -13.789, 8.146], [7.049, -10.828, 8.146], [6.004, -7.868, 8.146], [1.289, -7.868, 8.146], [0.244, -4.908, 8.146], [-0.801, -1.948, 8.146], [12.809, -13.789, 8.146], [9.116, -13.428, 9.621], [8.071, -10.472, 9.613], [7.031, -7.505, 9.608], [2.318, -7.503, 9.617], [1.274, -4.542, 9.612], [0.227, -1.582, 9.609], [10.164, -16.386, 9.601], [6.76, -12.604, 9.95], [5.718, -9.634, 9.931], [4.676, -6.668, 9.957], [3.63, -3.709, 9.941], [-1.084, -3.707, 9.951], [12.523, -15.552, 9.929], [11.47, -12.59, 9.954], [9.095, -11.78, 10.333], [8.055, -8.817, 10.317], [3.346, -8.804, 10.331], [2.299, -5.847, 10.326], [1.255, -2.879, 10.328], [-3.462, -2.888, 10.313], [10.139, -14.721, 10.327], [10.137, -11.415, 11.801], [5.433, -11.41, 11.762], [4.41, -8.435, 11.767], [3.344, -5.479, 11.785], [2.32, -2.498, 11.77], [-2.415, -2.517, 11.764], [11.203, -14.352, 11.776], [8.84, -13.55, 12.166], [7.781, -10.564, 12.105], [6.764, -7.592, 12.1], [2.039, -7.595, 12.135], [0.994, -4.608, 12.108], [-0.055, -1.666, 12.116], [9.887, -16.463, 12.054], [6.446, -12.709, 12.4], [5.424, -9.77, 12.342], [4.386, -6.767, 12.446], [3.32, -3.83, 12.36], [-1.384, -3.795, 12.437], [12.212, -15.671, 12.341], [11.163, -12.715, 12.447], [6.344, -14.315, 14.575], [5.433, -11.451, 14.598], [11.851, -17.256, 14.539], [7.94, -17.39, 14.595], [13.624, -20.386, 14.574], [10.891, -20.44, 15.23], [16.739, -23.821, 15.192], [14.025, -23.282, 14.584], [15.744, -26.365, 14.527], [6.363, -14.826, 17.223], [7.068, -11.279, 16.833], [9.173, -18.161, 16.953], [9.632, -14.546, 16.522], [12.2, -22.045, 17.218], [12.555, -18.59, 17.274], [15.115, -25.577, 17.22], [15.536, -22.117, 17.251], [18.486, -26.273, 16.825], [8.328, -13.192, 19.527], [5.069, -12.863, 19.527], [11.177, -16.81, 19.527], [7.918, -16.481, 19.527], [14.026, -20.428, 19.527], [10.767, -20.099, 19.527], [16.876, -24.046, 19.527], [13.616, -23.718, 19.527], [16.465, -27.336, 19.527], [6.494, -14.672, 21.838], [6.904, -11.383, 21.838], [9.343, -18.29, 21.838], [9.753, -15.001, 21.838], [12.192, -21.908, 21.838], [12.602, -18.619, 21.838], [15.041, -25.526, 21.838], [15.451, -22.237, 21.838], [18.3, -25.855, 21.838]]}, "structure_relaxed_by_DFT": {"cell_angstrom": [[-3.67, -2.96, 0.0], [14.656, -14.802, 0.0], [0.0, 0.0, 27.338]], "elements": ["B", "B", "B", "B", "B", "B", "B", "Sc", "Sc", "Sc", "Sc", "Sc", "Sc", "Sc", "B", "B", "B", "B", "B", "B", "B", "B", "B", "B", "B", "B", "B", "B", "Sc", "Sc", "Sc", "Sc", "Sc", "Sc", "Sc", "B", "B", "B", "B", "B", "B", "B", "B", "B", "B", "B", "B", "B", "B", "Sc", "Sc", "Sc", "Sc", "Sc", "Sc", "Sc", "B", "B", "B", "B", "B", "B", "B", "B", "B", "B", "B", "B", "B", "B", "Sc", "Sc", "Sc", "Sc", "Sc", "Sc", "Sc", "B", "B", "B", "B", "B", "B", "B", "Ce", "Ce", "Ce", "Ce", "Ce", "Ce", "Ce", "Ce", "Ce", "Ce", "Ce", "Ce", "Ce", "Ce", "Ce", "Ce", "Ce", "Ce", "Ce", "Ce", "Ce", "Ce", "Ce", "Ce", "Ce", "Ce", "Ce", "Ce", "Ce", "Ce", "Ce", "Ce", "Ce", "Ce", "Ce", "Ce"], "positions_angstrom": [[9.619, -11.584, 5.5], [4.904, -11.584, 5.5], [3.859, -8.624, 5.5], [2.814, -5.664, 5.5], [1.769, -2.703, 5.5], [-2.946, -2.703, 5.5], [10.664, -14.545, 5.5], [8.359, -13.694, 5.573], [7.314, -10.734, 5.573], [6.269, -7.773, 5.573], [1.554, -7.773, 5.573], [0.509, -4.813, 5.573], [-0.536, -1.853, 5.573], [13.074, -13.694, 5.573], [9.641, -9.912, 5.987], [4.926, -9.912, 5.987], [3.881, -6.952, 5.987], [2.836, -3.991, 5.987], [-1.879, -3.991, 5.987], [11.732, -15.833, 5.987], [10.686, -12.872, 5.987], [7.087, -12.479, 7.416], [6.042, -9.518, 7.416], [4.997, -6.558, 7.416], [0.282, -6.558, 7.416], [-0.763, -3.598, 7.416], [12.847, -15.439, 7.416], [11.802, -12.479, 7.416], [9.41, -11.659, 7.844], [8.365, -8.699, 7.844], [3.65, -8.699, 7.844], [2.605, -5.739, 7.844], [1.56, -2.778, 7.844], [-3.155, -2.778, 7.844], [10.456, -14.62, 7.844], [8.094, -13.789, 8.146], [7.049, -10.828, 8.146], [6.004, -7.868, 8.146], [1.289, -7.868, 8.146], [0.244, -4.908, 8.146], [-0.801, -1.948, 8.146], [12.809, -13.789, 8.146], [9.125, -13.423, 9.604], [8.079, -10.47, 9.596], [7.041, -7.503, 9.594], [2.33, -7.501, 9.602], [1.284, -4.54, 9.601], [0.236, -1.579, 9.604], [10.171, -16.384, 9.595], [6.778, -12.599, 9.916], [5.736, -9.632, 9.906], [4.692, -6.669, 9.936], [3.648, -3.706, 9.922], [-1.073, -3.703, 9.943], [12.538, -15.549, 9.918], [11.488, -12.587, 9.928], [9.103, -11.771, 10.318], [8.066, -8.813, 10.301], [3.36, -8.798, 10.318], [2.316, -5.847, 10.317], [1.269, -2.871, 10.324], [-3.453, -2.883, 10.314], [10.149, -14.717, 10.318], [10.158, -11.4, 11.74], [5.463, -11.406, 11.704], [4.437, -8.432, 11.734], [3.38, -5.478, 11.752], [2.339, -2.495, 11.757], [-2.396, -2.506, 11.746], [11.22, -14.338, 11.728], [8.853, -13.529, 12.152], [7.808, -10.563, 12.107], [6.802, -7.598, 12.092], [2.074, -7.593, 12.132], [1.021, -4.611, 12.09], [-0.038, -1.658, 12.117], [9.901, -16.45, 12.062], [6.469, -12.697, 12.339], [5.456, -9.766, 12.308], [4.421, -6.771, 12.422], [3.356, -3.827, 12.338], [-1.372, -3.792, 12.438], [12.227, -15.652, 12.338], [11.163, -12.703, 12.389], [6.522, -14.225, 14.511], [5.595, -11.475, 14.556], [11.935, -17.125, 14.574], [7.93, -17.317, 14.523], [13.698, -20.413, 14.551], [10.969, -20.37, 15.164], [16.777, -23.706, 15.164], [14.101, -23.23, 14.589], [15.831, -26.364, 14.461], [6.547, -14.691, 17.174], [7.21, -11.251, 16.882], [9.454, -18.213, 17.313], [9.743, -14.548, 16.58], [12.306, -21.925, 17.274], [12.774, -18.603, 17.267], [15.023, -25.567, 17.225], [15.587, -22.213, 17.293], [18.582, -26.273, 16.824], [8.458, -13.178, 19.474], [5.198, -12.849, 19.474], [11.307, -16.796, 19.474], [8.047, -16.467, 19.474], [14.156, -20.414, 19.474], [10.896, -20.085, 19.474], [17.005, -24.032, 19.474], [13.746, -23.704, 19.474], [16.595, -27.322, 19.474], [6.623, -14.658, 21.784], [7.033, -11.369, 21.784], [9.472, -18.276, 21.784], [9.882, -14.987, 21.784], [12.321, -21.894, 21.784], [12.731, -18.605, 21.784], [15.17, -25.512, 21.784], [15.58, -22.223, 21.784], [18.43, -25.841, 21.784]]}, "notes_on_the_results": {"warnings": ["The first layer's atoms have moved sideways against one another by 1.1 Å in rms, so that layer has turned or rearranged under the rest of the film, and the results are for that structure. In PET-MAD this placing takes 2.42 J/m² to part, against a median of 2.41 for all 16.", "The ceramic's top, from which the height is taken, is at its highest B, and 0.21 Å above the bare face's. Of the atoms in its outer 1 Å, 6 of 14 B have risen by 0.11 to 0.21 Å and 1 of 7 Sc has sunk by 0.10 Å. The rest have kept their heights within 0.1 Å."]}, "run_times": ["search of a film's placings with PET-MAD (120 atoms): 204 s on 16 vCPUs (AMD EPYC).", "r²SCAN+rVV10 relaxation of a slab, 11 runs (36 to 120 atoms): 707 to 5,478 s each on 16 vCPUs (AMD EPYC, Intel Xeon).", "r²SCAN+rVV10 relaxation of a slab, 2 runs (84 atoms): 74 to 105 s each on 16 vCPUs (AMD EPYC)."]}